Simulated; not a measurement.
{"formula": "CuC7N7H4", "space_group": "P2_1/c", "property": "a calculation that gave no result", "of": {"calculation": "magnetocrystalline anisotropy", "settings": {"functional": "r2SCAN", "self-consistent": false}}, "method": {"name": "magnetocrystalline anisotropy, for the crystal as relaxed in r²SCAN+rVV10", "program": "dft"}, "notes": ["The remaining notes are on the crystal's structure and ground state.", "Without a U, the gap in r²SCAN+rVV10 of a compound with moments on an open d shell can be several times too narrow.", "r²SCAN+rVV10 can choose the wrong magnetic order, or give one to a crystal that really has none."], "caution": "The crystal's structure or ground state is in some doubt; see the notes after the results.", "structure": {"cell": {"a": 6.787, "b": 9.609, "c": 16.229, "beta": 117.5}, "sites": [["Cu", "4e", 0.161, 0.1572, 0.353], ["C", "4e", 0.074, 0.63, 0.0344], ["C", "4e", 0.1365, 0.5631, 0.9739], ["C", "4e", 0.1475, 0.7252, 0.5666], ["C", "4e", 0.2804, 0.6099, 0.3248], ["C", "4e", 0.3072, 0.1896, 0.7236], ["C", "4e", 0.478, 0.5795, 0.8346], ["C", "4e", 0.4641, 0.1683, 0.0281], ["N", "4e", 0.0627, 0.063, 0.4402], ["N", "4e", 0.1404, 0.6249, 0.2489], ["N", "4e", 0.2352, 0.2273, 0.7726], ["N", "4e", 0.3398, 0.5167, 0.8422], ["N", "4e", 0.359, 0.154, 0.66], ["N", "4e", 0.3683, 0.2384, 0.9631], ["N", "4e", 0.4378, 0.5803, 0.4057], ["H", "4e", -0.0274, 0.152, 0.9828], ["H", "4e", 0.156, 0.7062, 0.6344], ["H", "4e", 0.2477, 0.6122, 0.9519], ["H", "4e", 0.3094, 0.7048, 0.5705]], "relaxed_in": "r²SCAN+rVV10", "starting_structure": "a measured one from the Crystallography Open Database"}, "ground_state": {"method": "r²SCAN+rVV10", "program": "dft", "energy_above_hull_meV_per_atom": 336, "magnetic_order": "antiferromagnetic"}, "notes_on_the_results": {"notes": ["The anisotropy is not settled, since second variation couldn't be solved, and self-consistent runs alone aren't made for an order of so low a symmetry. The finest k-mesh has 18 points, with a smearing of 0.05 eV.", "The remaining notes are on the crystal's structure and ground state.", "The crystal's relaxation moved far from the starting structure.", "Its cell's a ends 8% shorter than in the measured structure from which it began, which is beyond the usual error."]}, "run_times": {"this_calculation": ["r²SCAN single point with force-theorem magnetic anisotropy, stopped by an error (76 atoms, 18 k-points, spin-polarised): 9.6 min on 16 vCPUs (AMD EPYC).", "r²SCAN single point (76 atoms, 18 k-points, spin-polarised): 2.2 min on 16 vCPUs (AMD EPYC).", "pymatgen, Ewald sums of magnetic dipoles: 1 s on 4 vCPUs (AMD EPYC).", "Together these used 3.1 vCPU-hours."]}}